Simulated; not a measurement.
{"material": "PdSb on AlN(000-1)", "family": "contacts to nitride semiconductors", "design": {"semiconductor": "AlN", "face": "(000-1)", "contact": "PdSb"}, "name": "PdSb on AlN(000-1)", "semiconductor": "AlN", "semiconductor_face": "(000-1)", "contact": "PdSb", "contact_structure": "relaxed from COD 1538673", "contact_space_group": "P6_3/mmc", "spin": "none, so any magnetic order is left out", "terminating_element": null, "segregated_element": null, "method": "Periodic cells of alternating semiconductor and contact, each with two interfaces and its own orientation of the contact, which takes the strain. The learned potential PET-MAD chose each cell's endings and arrangement. Our DFT code then relaxed all but the semiconductor's middle in r²SCAN (PAW, 480 eV). A barrier joins r²SCAN's Fermi level to the bulk's HSE06 band edges through the electrostatic potential in that middle, with spin–orbit coupling in the valence edge. It is the named face's, and the interface energy is the mean of that face's and the opposite one's. The interface energy is against the bulk semiconductor and the strained contact, whose strain energy is the learned potential's, at the chemical potentials given, which are in the middle of any range that is left free, and against the pure element for any added atoms. That with no reservoir has each cell at the potentials that favour it least, of those that the two crystals allow. A relaxation has settled once its forces are under 0.12 eV/Å and the next step promises under 0.03 eV, or once they are under 0.35 eV/Å and two steps have gained under 0.03 eV.", "check_against_measurements": {"summary": "This method failed its comparison with measurements on such contacts. Against published electron barriers of 13 contacts on GaN and AlN, it was 1.16 eV off (root mean square), though studies of n-type and p-type layers differ by more than that among themselves. Within one study, the difference between two contacts was 1.00 eV off, which is worse than the 0.42 eV of predicting none. AlGaN₂, BN, most compounds and interface energies are unchecked. That comparison came before the search was made to favour stoichiometric faces, and a rerun of most of its cases was still worse than predicting none. The calculated gaps of GaN and AlN are 3.15 and 5.61 eV, against a measured 3.43 (Liu et al., MRS Proceedings) and 6.02 (Physical Review B 82, 075208, 2010). So these values are this method's, and aren't known to be a real contact's.", "properties": {}}, "notes": ["with one cell, the barrier is that of the arrangement found, and another search could give a different one", "on this polar face the barrier is rough, as the potential's slope in the semiconductor's middle is followed in a straight line to the face", "every interface is clean and at 0 K; the search lets the outer 3 to 4 Å of each crystal mix, which for a reactive metal can take up most or all of the contact, as that may be only 11 Å thick", "the search is short and can miss the lowest arrangement, and the barriers have no image lowering or band bending", "the k-mesh is shifted to leave out the zone's centre, so states at a band's very edge aren't sampled; a negative barrier means that the Fermi level lies in the band, and its size is rough", "VASP supplied the band edges' small steps from the k-mesh to the true extrema, and the spin–orbit shift", "in choosing the cells, any more or less N than a stoichiometric face has was priced at whichever end of the semiconductor's range of chemical potentials favours it least", "the search could add or remove outer atoms, so the element that meets the contact needn't be the one that usually ends this face"], "electron_barrier_eV": 3.29, "hole_barrier_eV": 2.32, "hse06_band_gap_eV": 5.61, "interface_energy_J_per_m2": 2.06, "interface_energy_with_no_reservoir_J_per_m2": 2.18, "values_are": "means over the cells", "cells_without_a_result": 0, "barrier_standard_error_eV": 0.27, "barrier_standard_error_is": "from the 0.27 eV by which such a contact's cells usually scatter", "chemical_potentials_against_the_elements_eV": {"Al": -1.63, "N": -1.63, "Pd": -0.44, "Sb": -0.44}, "cells": [{"contact_face": "(0001)", "contact_strains_percent": [-0.0, -0.0], "area_angstrom2": 58.5, "formula": "Al63N63Pd18Sb16", "electron_barrier_eV": 3.29, "hole_barrier_eV": 2.32, "interface_energy_J_per_m2": 2.06, "rough_electron_barrier_at_the_opposite_face_eV": 2.26, "k_mesh": [4, 4, 1], "largest_force_eV_per_angstrom": 0.067, "relaxation_settled": true, "thickest_mixed_layer_angstrom": 0.0, "contact_atoms": 34, "contact_atoms_over_3.6_angstrom_from_the_semiconductors": 20, "structure_from_the_learned_potential": {"lattice_angstrom": [[6.212, 5.38, 0.0], [-7.765, 2.69, 0.0], [0.568, -1.682, 34.529]], "species": ["Pd", "Pd", "Pd", "Pd", "Pd", "Sb", "Sb", "Sb", "Sb", "Pd", "Pd", "Al", "Al", "Al", "Al", "Al", "Al", "Al", "N", "N", "N", "N", "N", "N", "N", "Al", "Al", "Al", "Al", "Al", "Al", "Al", "N", "N", "N", "N", "N", "N", "N", "Al", "Al", "Al", "Al", "Al", "Al", "Al", "N", "N", "N", "N", "N", "N", "N", "Al", "Al", "Al", "Al", "Al", "Al", "Al", "N", "N", "N", "N", "N", "N", "N", "Al", "Al", "Al", "Al", "Al", "Al", "Al", "N", "N", "N", "N", "N", "N", "N", "Al", "Al", "Al", "Al", "Al", "Al", "Al", "N", "N", "N", "N", "N", "N", "N", "Al", "Al", "Al", "Al", "Al", "Al", "Al", "N", "N", "N", "N", "N", "N", "N", "Al", "Al", "Al", "Al", "Al", "Al", "Al", "N", "N", "N", "N", "N", "N", "N", "Al", "Al", "Al", "Al", "Al", "Al", "Al", "N", "N", "N", "N", "N", "N", "N", "Pd", "Sb", "Pd", "Sb", "Sb", "Pd", "Sb", "Pd", "Pd", "Pd", "Pd", "Sb", "Sb", "Sb", "Sb", "Pd", "Pd", "Pd", "Pd", "Sb", "Sb", "Sb", "Sb"], "cartesian_positions_angstrom": [[2.844, 5.6, -14.597], [-1.018, 6.967, -14.499], [-0.189, 2.86, -14.54], [-4.11, 4.281, -14.459], [0.605, 5.177, -12.969], [-5.076, 2.323, -12.878], [1.923, 2.935, -12.816], [-1.91, 4.735, -12.834], [-0.31, 0.752, -12.767], [-2.448, 2.184, -12.796], [4.222, 4.145, -12.617], [0.028, 5.354, -10.343], [3.16, 5.345, -10.321], [-1.62, 2.677, -10.305], [-3.093, 5.45, -10.26], [-4.659, 2.674, -10.188], [1.557, 2.68, -10.134], [-0.012, 0.025, -10.141], [1.59, 6.234, -9.716], [-0.04, 3.562, -9.72], [-1.501, 6.286, -9.683], [-3.131, 3.632, -9.69], [-6.204, 3.578, -9.626], [3.107, 3.594, -9.618], [-1.577, 0.909, -9.627], [1.564, 6.257, -7.765], [-0.019, 3.586, -7.764], [-1.538, 6.271, -7.746], [-3.108, 3.6, -7.751], [-6.209, 3.582, -7.704], [3.112, 3.596, -7.71], [-1.568, 0.904, -7.717], [0.009, 5.373, -7.193], [-4.65, 2.677, -7.194], [1.542, 2.695, -7.188], [-1.558, 8.065, -7.181], [-3.096, 5.384, -7.178], [-1.561, 2.7, -7.18], [3.103, 5.382, -7.158], [-4.654, 2.685, -5.266], [-3.102, 5.379, -5.26], [-1.554, 2.694, -5.263], [0.004, 5.378, -5.269], [-0.001, -0.002, -5.26], [1.549, 2.693, -5.262], [3.104, 5.382, -5.252], [-6.21, 3.586, -4.7], [3.106, 3.584, -4.693], [-3.108, 3.586, -4.691], [-1.549, 6.274, -4.692], [-1.552, 0.898, -4.691], [-0.001, 3.587, -4.69], [1.55, 6.276, -4.688], [-6.212, 3.586, -2.781], [3.106, 3.586, -2.781], [-3.106, 3.586, -2.781], [-1.553, 6.276, -2.781], [-1.553, 0.897, -2.781], [0.0, 3.586, -2.781], [1.553, 6.276, -2.781], [-4.659, 2.69, -2.193], [-3.106, 5.38, -2.193], [-1.553, 2.69, -2.193], [0.0, 5.38, -2.193], [0.0, 0.0, -2.193], [1.553, 2.69, -2.193], [3.106, 5.38, -2.193], [-4.659, 2.69, -0.294], [-3.106, 5.38, -0.294], [-1.553, 2.69, -0.294], [0.0, 5.38, -0.294], [0.0, 0.0, -0.294], [1.553, 2.69, -0.294], [3.106, 5.38, -0.294], [-6.212, 3.586, 0.294], [3.106, 3.586, 0.294], [-3.106, 3.586, 0.294], [-1.553, 6.276, 0.294], [-1.553, 0.897, 0.294], [0.0, 3.586, 0.294], [1.553, 6.276, 0.294], [-6.212, 3.586, 2.193], [3.106, 3.586, 2.193], [-3.106, 3.586, 2.193], [-1.553, 6.276, 2.193], [-1.553, 0.897, 2.193], [0.0, 3.586, 2.193], [1.553, 6.276, 2.193], [-4.659, 2.69, 2.781], [-3.106, 5.38, 2.781], [-1.553, 2.69, 2.781], [0.0, 5.38, 2.781], [0.0, 0.0, 2.781], [1.553, 2.69, 2.781], [3.106, 5.38, 2.781], [-4.658, 2.69, 4.684], [-3.104, 5.381, 4.686], [-1.551, 2.689, 4.68], [0.001, 5.38, 4.683], [0.002, 0.001, 4.677], [1.553, 2.689, 4.674], [3.106, 5.378, 4.678], [-6.214, 3.591, 5.279], [3.1, 3.585, 5.275], [-3.103, 3.585, 5.273], [-1.55, 6.282, 5.278], [-1.552, 0.893, 5.271], [0.004, 3.582, 5.276], [1.555, 6.273, 5.273], [-1.548, 0.893, 7.161], [1.552, 6.27, 7.169], [0.006, 3.583, 7.17], [3.104, 3.583, 7.168], [-3.105, 3.587, 7.172], [-6.216, 3.591, 7.175], [-1.551, 6.287, 7.18], [-3.11, 5.388, 7.738], [-4.669, 2.686, 7.742], [-1.541, 2.68, 7.758], [-0.002, 5.369, 7.758], [3.117, 5.374, 7.768], [-0.002, 0.019, 7.798], [1.554, 2.688, 7.82], [-1.569, 2.699, 9.643], [-4.633, 2.659, 9.632], [-3.076, 5.372, 9.633], [-0.001, 5.409, 9.659], [3.092, 5.382, 9.657], [6.201, 5.377, 9.71], [1.563, 2.674, 9.722], [-3.109, 3.589, 10.11], [-1.56, 6.289, 10.177], [1.558, 6.256, 10.184], [-0.007, 3.588, 10.278], [3.133, 3.58, 10.261], [-1.575, 0.922, 10.306], [-6.193, 3.556, 10.307], [-3.112, 3.675, 12.251], [-0.334, 3.85, 12.398], [-1.583, 6.31, 12.347], [3.35, 3.532, 12.405], [-5.879, 3.086, 12.41], [1.472, 6.075, 12.394], [-2.0, 1.04, 12.462], [0.166, 1.539, 14.065], [-3.032, 5.166, 14.554], [-3.599, 2.335, 14.529], [-0.174, 5.416, 14.555], [-1.853, 7.222, 15.614], [2.033, 5.58, 15.87], [-5.168, 4.252, 15.747], [-1.325, 3.162, 15.76], [3.598, 3.791, 17.021], [-0.424, 5.324, 17.255], [0.27, 1.318, 17.138], [-3.584, 2.521, 17.287], [-2.757, 4.83, 18.664], [1.138, 3.463, 18.586], [0.323, 7.523, 18.572], [4.234, 6.108, 18.63]]}, "structure_relaxed_in_r2scan": {"lattice_angstrom": [[6.212, 5.38, 0.0], [-7.765, 2.69, 0.0], [0.573, -1.725, 34.516]], "species": ["Pd", "Pd", "Pd", "Pd", "Pd", "Sb", "Sb", "Sb", "Sb", "Pd", "Pd", "Al", "Al", "Al", "Al", "Al", "Al", "Al", "N", "N", "N", "N", "N", "N", "N", "Al", "Al", "Al", "Al", "Al", "Al", "Al", "N", "N", "N", "N", "N", "N", "N", "Al", "Al", "Al", "Al", "Al", "Al", "Al", "N", "N", "N", "N", "N", "N", "N", "Al", "Al", "Al", "Al", "Al", "Al", "Al", "N", "N", "N", "N", "N", "N", "N", "Al", "Al", "Al", "Al", "Al", "Al", "Al", "N", "N", "N", "N", "N", "N", "N", "Al", "Al", "Al", "Al", "Al", "Al", "Al", "N", "N", "N", "N", "N", "N", "N", "Al", "Al", "Al", "Al", "Al", "Al", "Al", "N", "N", "N", "N", "N", "N", "N", "Al", "Al", "Al", "Al", "Al", "Al", "Al", "N", "N", "N", "N", "N", "N", "N", "Al", "Al", "Al", "Al", "Al", "Al", "Al", "N", "N", "N", "N", "N", "N", "N", "Pd", "Sb", "Pd", "Sb", "Sb", "Pd", "Sb", "Pd", "Pd", "Pd", "Pd", "Sb", "Sb", "Sb", "Sb", "Pd", "Pd", "Pd", "Pd", "Sb", "Sb", "Sb", "Sb"], "cartesian_positions_angstrom": [[2.8, 5.699, -14.598], [-1.031, 6.951, -14.497], [-0.234, 2.864, -14.53], [-4.038, 4.336, -14.473], [0.672, 5.187, -12.906], [-5.086, 2.397, -12.934], [1.885, 2.83, -12.845], [-1.889, 4.777, -12.82], [-0.399, 0.697, -12.766], [-2.477, 2.224, -12.747], [4.11, 4.129, -12.659], [0.027, 5.351, -10.344], [3.154, 5.35, -10.342], [-1.621, 2.673, -10.331], [-3.094, 5.448, -10.274], [-4.656, 2.676, -10.224], [1.563, 2.672, -10.171], [-0.007, 0.031, -10.175], [1.586, 6.243, -9.705], [-0.033, 3.556, -9.714], [-1.505, 6.291, -9.678], [-3.132, 3.633, -9.677], [-6.2, 3.574, -9.62], [3.105, 3.595, -9.623], [-1.576, 0.902, -9.624], [1.565, 6.257, -7.78], [-0.016, 3.58, -7.784], [-1.537, 6.275, -7.763], [-3.109, 3.599, -7.766], [-6.207, 3.58, -7.724], [3.113, 3.597, -7.731], [-1.568, 0.902, -7.736], [0.009, 5.371, -7.187], [-4.651, 2.676, -7.18], [1.546, 2.694, -7.178], [-1.557, 8.068, -7.169], [-3.095, 5.386, -7.171], [-1.561, 2.699, -7.172], [3.103, 5.381, -7.15], [-4.654, 2.684, -5.27], [-3.102, 5.38, -5.267], [-1.554, 2.694, -5.269], [0.004, 5.377, -5.276], [-0.002, -0.003, -5.265], [1.549, 2.692, -5.269], [3.104, 5.381, -5.257], [-6.21, 3.586, -4.691], [3.106, 3.584, -4.685], [-3.107, 3.587, -4.685], [-1.549, 6.274, -4.686], [-1.552, 0.899, -4.684], [-0.0, 3.587, -4.684], [1.55, 6.275, -4.681], [-6.212, 3.586, -2.781], [3.106, 3.586, -2.781], [-3.106, 3.586, -2.781], [-1.553, 6.276, -2.781], [-1.553, 0.897, -2.781], [0.0, 3.586, -2.781], [1.553, 6.276, -2.781], [-4.659, 2.69, -2.193], [-3.106, 5.38, -2.193], [-1.553, 2.69, -2.193], [0.0, 5.38, -2.193], [0.0, 0.0, -2.193], [1.553, 2.69, -2.193], [3.106, 5.38, -2.193], [-4.659, 2.69, -0.294], [-3.106, 5.38, -0.294], [-1.553, 2.69, -0.294], [0.0, 5.38, -0.294], [0.0, 0.0, -0.294], [1.553, 2.69, -0.294], [3.106, 5.38, -0.294], [-6.212, 3.586, 0.294], [3.106, 3.586, 0.294], [-3.106, 3.586, 0.294], [-1.553, 6.276, 0.294], [-1.553, 0.897, 0.294], [0.0, 3.586, 0.294], [1.553, 6.276, 0.294], [-6.212, 3.586, 2.193], [3.106, 3.586, 2.193], [-3.106, 3.586, 2.193], [-1.553, 6.276, 2.193], [-1.553, 0.897, 2.193], [0.0, 3.586, 2.193], [1.553, 6.276, 2.193], [-4.659, 2.69, 2.781], [-3.106, 5.38, 2.781], [-1.553, 2.69, 2.781], [0.0, 5.38, 2.781], [0.0, 0.0, 2.781], [1.553, 2.69, 2.781], [3.106, 5.38, 2.781], [-4.657, 2.69, 4.69], [-3.103, 5.381, 4.691], [-1.552, 2.69, 4.685], [0.001, 5.38, 4.687], [0.002, 0.001, 4.68], [1.553, 2.69, 4.677], [3.105, 5.378, 4.682], [-6.214, 3.592, 5.27], [3.1, 3.585, 5.267], [-3.102, 3.586, 5.268], [-1.549, 6.283, 5.272], [-1.552, 0.894, 5.261], [0.005, 3.584, 5.268], [1.556, 6.273, 5.266], [-1.546, 0.894, 7.159], [1.553, 6.267, 7.173], [0.008, 3.583, 7.17], [3.106, 3.585, 7.168], [-3.105, 3.589, 7.178], [-6.216, 3.59, 7.173], [-1.55, 6.288, 7.183], [-3.109, 5.391, 7.725], [-4.67, 2.685, 7.722], [-1.539, 2.682, 7.739], [-0.002, 5.368, 7.746], [3.12, 5.376, 7.753], [-0.001, 0.02, 7.78], [1.557, 2.688, 7.8], [-1.568, 2.706, 9.635], [-4.634, 2.659, 9.622], [-3.077, 5.377, 9.632], [-0.0, 5.409, 9.661], [3.094, 5.388, 9.655], [6.2, 5.376, 9.704], [1.561, 2.673, 9.713], [-3.112, 3.594, 10.071], [-1.559, 6.29, 10.158], [1.56, 6.258, 10.161], [-0.005, 3.588, 10.256], [3.132, 3.585, 10.24], [-1.569, 0.929, 10.28], [-6.192, 3.55, 10.279], [-3.142, 3.67, 12.227], [-0.294, 3.842, 12.407], [-1.616, 6.324, 12.346], [3.3, 3.544, 12.394], [-5.837, 3.074, 12.392], [1.536, 6.002, 12.393], [-1.942, 1.127, 12.45], [0.191, 1.465, 14.083], [-3.065, 5.172, 14.538], [-3.638, 2.317, 14.512], [-0.201, 5.458, 14.55], [-1.889, 7.21, 15.621], [1.965, 5.629, 15.929], [-5.186, 4.25, 15.758], [-1.341, 3.126, 15.748], [3.541, 3.791, 17.025], [-0.484, 5.275, 17.268], [0.255, 1.273, 17.141], [-3.599, 2.576, 17.293], [-2.795, 4.839, 18.638], [1.093, 3.432, 18.578], [0.281, 7.498, 18.511], [4.208, 6.138, 18.568]]}}], "notes_on_the_results": {"notes": ["the search could add or remove atoms at the chemical potentials given, as if from a reservoir, and the interface energy includes what that gained; had the two crystals been their only source, with pure elements left over, the same cells would give 2.18 J/m², or less if those elements reacted in turn"]}, "run_times": ["structure search with the learned potential PET-MAD (160 atoms): 1,068 s on 16 vCPUs (AMD EPYC).", "r²SCAN relaxation in our DFT code (160 atoms): 198 s on 16 vCPUs (Intel Xeon).", "r²SCAN single point in our DFT code (160 atoms): 856 s on 16 vCPUs (Intel Xeon)."]}